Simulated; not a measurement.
{"formula": "Ag5Sn", "space_group": "C2", "property": "orbital make-up of the electronic states", "method": {"name": "r²SCAN, with Löwdin's projections of the states", "program": "our DFT code", "known_error": "In our tests on 61 crystals, our DFT code and VASP agreed within 0.05 eV on a centre and 1 point on a share nine times in ten, but another choice of orbitals often changes a share by 10 to 60% of itself, and typically moves a centre by 0.1 eV, or by 0.3 for an early metal's d and 0.7 for a metal's p."}, "notes": ["Our DFT code projects the states on free atoms' orbitals, made orthogonal by Löwdin's method, and our own script averages over energy, so counts and shares are approximate.", "A shell's centre is the mean energy of the middle 80% of its filled states, over all its element's atoms, and its marks are the means around their 10% and 90% points. Its count includes its share of the bonds, so a formally empty shell has one too.", "Energies are from the Fermi level, and states are counted down to −12 eV, or −17 for Sn 5s and Sn 5p. A shell may have gaps between its marks, so its centre is a mean and needn't be a level. Weight in a distant band can pull a mark far out, and the centre too.", "Densities of states are of both spins, and are converged to about 5%, except beside narrow peaks and in dips. Those at the Fermi level are averaged over about 0.1 eV, so beside a steep edge they take in its tail.", "These states are calculated without spin–orbit coupling, which would split Sn 5p.", "The remaining notes are on the crystal's structure and ground state.", "r²SCAN puts grey tin, the reference for Sn, about 0.1 eV per atom too far below white tin, the metal (against the real difference in Mehl et al., arXiv:2010.07168). So a metal's formation energy can be about 0.1 eV too high for each Sn atom, as our fit to measured intermetallics also finds, with a wide scatter. That changes its energy above the hull only where elemental Sn is a competing phase."], "caution": "Some of these results are doubtful; see the notes after them.", "structure": {"cell": {"a": 8.908, "b": 5.112, "c": 5.653, "beta": 121.75}, "sites": [["Ag", "2a", 0, 0, 0], ["Ag", "4c", 0.1654, 0.5034, 1.0002], ["Ag", "4c", 0.1664, 0.6673, 0.4993], ["Sn", "2b", 0, 0.167, 0.5]], "relaxed_in": "r²SCAN", "starting_structure": "a calculated one from the Alexandria database"}, "values": {"filled_shells": {"Ag 4d": {"electrons_per_atom": 9.9, "centre_eV": -5.01, "lower_mark_eV": -6.3, "upper_mark_eV": -3.8}, "Sn 5s": {"electrons_per_atom": 1.6, "centre_eV": -7.68, "lower_mark_eV": -9.5, "upper_mark_eV": -1.8}, "Sn 5p": {"electrons_per_atom": 3.2, "centre_eV": -3.53, "lower_mark_eV": -6.6, "upper_mark_eV": -0.7}}, "states_at_the_fermi_level_per_eV_per_atom": 0.29, "mean_states_per_eV_per_atom_in_ranges_from_the_fermi_level": {"−1.5 to 0 eV": 0.27, "−0.3 to 0 eV": 0.3, "0 to 0.3 eV": 0.25, "0 to 1.5 eV": 0.26}, "shares_at_the_fermi_level_percent": {"Sn 5p": 26, "Ag 4d": 12, "Sn 5s": 4, "the rest": 58}, "states_at_the_fermi_level_per_eV_per_atom_of_its_element": {"Ag 4d": 0.043, "Sn 5s": 0.075, "Sn 5p": 0.44}}, "ground_state": {"method": "r²SCAN", "program": "our DFT code", "energy_above_hull_meV_per_atom": 15, "magnetic_order": "none"}, "notes_on_the_results": {"notes": ["Within 1.5 eV of the Fermi level the density of states, per eV and atom and averaged over about 0.1 eV, is highest (0.35) at +0.70 eV. Within 1.5 eV of the Fermi level it is lowest (0.19) at +1.20 eV.", "The rest of the states lies in shells that aren't named, such as most elements' outer s, or in no orbital, as between the atoms. At the Fermi level it is so large that the named shells are a poor description. Most metals' empty p shells aren't projected on, so their neighbours' counts and shares take in part of that weight.", "The remaining notes are on the crystal's structure and ground state.", "The crystal's structure is within 0.1 Å of space group R32."]}, "run_times": {"this_property": ["Our DFT code, r²SCAN single point with density of states (6 atoms, 9×9×9 k-mesh, 16×16×16 k-mesh for the density of states): 67 s on 16 vCPUs (AMD EPYC)."]}}